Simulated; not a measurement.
{"formula": "SrMgB2O5", "space_group": "P2_1/c", "property": "infrared spectrum", "method": {"name": "r²SCAN, from the harmonic vibrations at Γ and the Born charges", "program": "dft", "known_error": "In our tests of r²SCAN on 200 measured infrared and Raman lines of 41 crystals, half of the frequencies were within 1.6% and nine in ten within 7%, soft ones worst, but no intensity was compared with a measurement."}, "notes": ["By symmetry, the optical modes are 27Ag + 27Bg, seen in Raman spectra alone; and 26Au + 25Bu, seen in infrared spectra alone.", "Only a few kinds of bond are examined in naming a mode's motion, so it may also stretch others.", "The lines are at their harmonic, transverse frequencies. Stability away from Γ wasn't calculated. Intensities are areas, averaged over directions and for a mole of the formula as it's written. A relative one has the largest as 100, and is null where symmetry forbids the line. Brackets give the direction of the field that is absorbed. Only the main shares of the kinetic energy are given.", "The remaining notes are on the crystal's structure and ground state.", "The gap in r²SCAN is typically 20 to 30% too narrow, by our tests."], "values": {"infrared_active_lines": 51, "strongest_line_cm-1": 1151, "its_intensity_km_per_mol": 1352, "total_intensity_km_per_mol": 6541, "highest_polar_longitudinal_frequency_cm-1": 1484, "lines": [{"frequency_cm-1": 70, "symmetry": "Bg", "relative_intensity": null, "raman_active": true, "kinetic_energy": "Sr 55%, O 25%"}, {"frequency_cm-1": 85, "symmetry": "Au (∥ b)", "relative_intensity": 0, "raman_active": false, "kinetic_energy": "Sr 48%, O 32%"}, {"frequency_cm-1": 87, "symmetry": "Bg", "relative_intensity": null, "raman_active": true, "kinetic_energy": "O 58%, Sr 25%"}, {"frequency_cm-1": 90, "symmetry": "Ag", "relative_intensity": null, "raman_active": true, "kinetic_energy": "Sr 59%, O 24%"}, {"frequency_cm-1": 99, "symmetry": "Bu (⊥ b)", "relative_intensity": 0, "raman_active": false, "kinetic_energy": "Sr 65%, O 27%"}, {"frequency_cm-1": 101, "symmetry": "Ag", "relative_intensity": null, "raman_active": true, "kinetic_energy": "Sr 84%"}, {"frequency_cm-1": 109, "symmetry": "Ag", "relative_intensity": null, "raman_active": true, "kinetic_energy": "O 48%, Sr 37%"}, {"frequency_cm-1": 114, "symmetry": "Au (∥ b)", "relative_intensity": 3, "raman_active": false, "kinetic_energy": "Sr 58%, O 32%"}, {"frequency_cm-1": 119, "symmetry": "Bg", "relative_intensity": null, "raman_active": true, "kinetic_energy": "Sr 80%, O 18%"}, {"frequency_cm-1": 137, "symmetry": "Au (∥ b)", "relative_intensity": 5, "raman_active": false, "kinetic_energy": "O 46%, Sr 46%"}, {"frequency_cm-1": 138, "symmetry": "Bg", "relative_intensity": null, "raman_active": true, "kinetic_energy": "O 54%, Sr 32%"}, {"frequency_cm-1": 141, "symmetry": "Bu (⊥ b)", "relative_intensity": 8, "raman_active": false, "kinetic_energy": "Sr 43%, O 38%"}, {"frequency_cm-1": 141, "symmetry": "Ag", "relative_intensity": null, "raman_active": true, "kinetic_energy": "Sr 57%, O 34%"}, {"frequency_cm-1": 154, "symmetry": "Bu (⊥ b)", "relative_intensity": 3, "raman_active": false, "kinetic_energy": "O 52%, Sr 33%"}, {"frequency_cm-1": 162, "symmetry": "Bg", "relative_intensity": null, "raman_active": true, "kinetic_energy": "O 57%, Sr 30%"}, {"frequency_cm-1": 163, "symmetry": "Ag", "relative_intensity": null, "raman_active": true, "kinetic_energy": "O 61%, Sr 27%"}, {"frequency_cm-1": 165, "symmetry": "Au (∥ b)", "relative_intensity": 2, "raman_active": false, "kinetic_energy": "O 55%, Sr 32%"}, {"frequency_cm-1": 172, "symmetry": "Au (∥ b)", "relative_intensity": 0, "raman_active": false, "kinetic_energy": "O 60%, Sr 31%"}, {"frequency_cm-1": 173, "symmetry": "Ag", "relative_intensity": null, "raman_active": true, "kinetic_energy": "O 82%", "motion": "shifts B₂O₅ groups"}, {"frequency_cm-1": 174, "symmetry": "Bu (⊥ b)", "relative_intensity": 4, "raman_active": false, "kinetic_energy": "O 50%, Sr 33%"}, {"frequency_cm-1": 180, "symmetry": "Bu (⊥ b)", "relative_intensity": 3, "raman_active": false, "kinetic_energy": "O 58%, Mg 23%, Sr 17%"}, {"frequency_cm-1": 180, "symmetry": "Bg", "relative_intensity": null, "raman_active": true, "kinetic_energy": "O 51%, Sr 45%"}, {"frequency_cm-1": 191, "symmetry": "Au (∥ b)", "relative_intensity": 0, "raman_active": false, "kinetic_energy": "O 60%, Mg 18%, Sr 17%"}, {"frequency_cm-1": 199, "symmetry": "Ag", "relative_intensity": null, "raman_active": true, "kinetic_energy": "O 69%, Mg 20%"}, {"frequency_cm-1": 201, "symmetry": "Bg", "relative_intensity": null, "raman_active": true, "kinetic_energy": "O 69%, Sr 16%"}, {"frequency_cm-1": 203, "symmetry": "Bu (⊥ b)", "relative_intensity": 0, "raman_active": false, "kinetic_energy": "O 84%"}, {"frequency_cm-1": 219, "symmetry": "Au (∥ b)", "relative_intensity": 0, "raman_active": false, "kinetic_energy": "O 73%, Sr 18%"}, {"frequency_cm-1": 222, "symmetry": "Bu (⊥ b)", "relative_intensity": 4, "raman_active": false, "kinetic_energy": "O 79%"}, {"frequency_cm-1": 225, "symmetry": "Ag", "relative_intensity": null, "raman_active": true, "kinetic_energy": "O 76%, B 15%"}, {"frequency_cm-1": 247, "symmetry": "Bg", "relative_intensity": null, "raman_active": true, "kinetic_energy": "O 70%, Mg 21%"}, {"frequency_cm-1": 250, "symmetry": "Ag", "relative_intensity": null, "raman_active": true, "kinetic_energy": "O 79%"}, {"frequency_cm-1": 250, "symmetry": "Au (∥ b)", "relative_intensity": 0, "raman_active": false, "kinetic_energy": "O 67%, Mg 28%"}, {"frequency_cm-1": 260, "symmetry": "Bg", "relative_intensity": null, "raman_active": true, "kinetic_energy": "O 75%"}, {"frequency_cm-1": 271, "symmetry": "Ag", "relative_intensity": null, "raman_active": true, "kinetic_energy": "O 66%, Mg 22%"}, {"frequency_cm-1": 272, "symmetry": "Au (∥ b)", "relative_intensity": 0, "raman_active": false, "kinetic_energy": "O 81%"}, {"frequency_cm-1": 277, "symmetry": "Ag", "relative_intensity": null, "raman_active": true, "kinetic_energy": "O 84%"}, {"frequency_cm-1": 283, "symmetry": "Bu (⊥ b)", "relative_intensity": 2, "raman_active": false, "kinetic_energy": "O 80%", "motion": "turns B₂O₅ groups"}, {"frequency_cm-1": 287, "symmetry": "Bg", "relative_intensity": null, "raman_active": true, "kinetic_energy": "O 79%"}, {"frequency_cm-1": 299, "symmetry": "Au (∥ b)", "relative_intensity": 5, "raman_active": false, "kinetic_energy": "O 76%", "motion": "turns B₂O₅ groups"}, {"frequency_cm-1": 301, "symmetry": "Bu (⊥ b)", "relative_intensity": 2, "raman_active": false, "kinetic_energy": "O 74%", "motion": "turns B₂O₅ groups"}, {"frequency_cm-1": 307, "symmetry": "Bg", "relative_intensity": null, "raman_active": true, "kinetic_energy": "O 87%", "motion": "bends B₂O₅ groups"}, {"frequency_cm-1": 317, "symmetry": "Au (∥ b)", "relative_intensity": 6, "raman_active": false, "kinetic_energy": "O 73%, Mg 18%"}, {"frequency_cm-1": 330, "symmetry": "Ag", "relative_intensity": null, "raman_active": true, "kinetic_energy": "O 74%"}, {"frequency_cm-1": 336, "symmetry": "Bu (⊥ b)", "relative_intensity": 5, "raman_active": false, "kinetic_energy": "O 79%", "motion": "bends B₂O₅ groups"}, {"frequency_cm-1": 337, "symmetry": "Bg", "relative_intensity": null, "raman_active": true, "kinetic_energy": "O 78%"}, {"frequency_cm-1": 350, "symmetry": "Au (∥ b)", "relative_intensity": 1, "raman_active": false, "kinetic_energy": "O 55%, Mg 36%"}, {"frequency_cm-1": 364, "symmetry": "Bu (⊥ b)", "relative_intensity": 20, "raman_active": false, "kinetic_energy": "Mg 49%, O 48%", "motion": "stretches Mg–O"}, {"frequency_cm-1": 365, "symmetry": "Ag", "relative_intensity": null, "raman_active": true, "kinetic_energy": "Mg 52%, O 44%", "motion": "stretches Mg–O"}, {"frequency_cm-1": 370, "symmetry": "Bg", "relative_intensity": null, "raman_active": true, "kinetic_energy": "Mg 70%, O 25%"}, {"frequency_cm-1": 387, "symmetry": "Bg", "relative_intensity": null, "raman_active": true, "kinetic_energy": "Mg 69%, O 23%", "motion": "stretches Mg–O"}, {"frequency_cm-1": 394, "symmetry": "Bu (⊥ b)", "relative_intensity": 13, "raman_active": false, "kinetic_energy": "Mg 52%, O 43%"}, {"frequency_cm-1": 398, "symmetry": "Ag", "relative_intensity": null, "raman_active": true, "kinetic_energy": "Mg 65%, O 27%", "motion": "stretches Mg–O"}, {"frequency_cm-1": 415, "symmetry": "Au (∥ b)", "relative_intensity": 1, "raman_active": false, "kinetic_energy": "Mg 60%, O 35%", "motion": "stretches Mg–O"}, {"frequency_cm-1": 421, "symmetry": "Ag", "relative_intensity": null, "raman_active": true, "kinetic_energy": "O 69%, Mg 28%", "motion": "stretches Mg–O"}, {"frequency_cm-1": 427, "symmetry": "Bg", "relative_intensity": null, "raman_active": true, "kinetic_energy": "O 72%, Mg 26%", "motion": "stretches Mg–O"}, {"frequency_cm-1": 445, "symmetry": "Au (∥ b)", "relative_intensity": 16, "raman_active": false, "kinetic_energy": "O 53%, Mg 39%", "motion": "stretches Mg–O"}, {"frequency_cm-1": 450, "symmetry": "Bu (⊥ b)", "relative_intensity": 0, "raman_active": false, "kinetic_energy": "O 48%, Mg 45%", "motion": "stretches Mg–O"}, {"frequency_cm-1": 481, "symmetry": "Bu (⊥ b)", "relative_intensity": 2, "raman_active": false, "kinetic_energy": "O 79%", "motion": "bends B₂O₅ groups"}, {"frequency_cm-1": 482, "symmetry": "Au (∥ b)", "relative_intensity": 0, "raman_active": false, "kinetic_energy": "O 83%", "motion": "bends B₂O₅ groups"}, {"frequency_cm-1": 491, "symmetry": "Ag", "relative_intensity": null, "raman_active": true, "kinetic_energy": "O 74%", "motion": "bends B₂O₅ groups"}, {"frequency_cm-1": 492, "symmetry": "Au (∥ b)", "relative_intensity": 5, "raman_active": false, "kinetic_energy": "O 66%, Mg 23%", "motion": "bends B₂O₅ groups"}, {"frequency_cm-1": 500, "symmetry": "Bg", "relative_intensity": null, "raman_active": true, "kinetic_energy": "O 70%, Mg 16%", "motion": "bends B₂O₅ groups"}, {"frequency_cm-1": 500, "symmetry": "Ag", "relative_intensity": null, "raman_active": true, "kinetic_energy": "O 66%, Mg 23%", "motion": "bends B₂O₅ groups"}, {"frequency_cm-1": 505, "symmetry": "Bg", "relative_intensity": null, "raman_active": true, "kinetic_energy": "O 71%", "motion": "bends B₂O₅ groups"}, {"frequency_cm-1": 505, "symmetry": "Bu (⊥ b)", "relative_intensity": 3, "raman_active": false, "kinetic_energy": "O 70%, Mg 20%", "motion": "bends B₂O₅ groups"}, {"frequency_cm-1": 637, "symmetry": "Ag", "relative_intensity": null, "raman_active": true, "kinetic_energy": "O 80%, B 16%", "motion": "bends B₂O₅ groups"}, {"frequency_cm-1": 639, "symmetry": "Bu (⊥ b)", "relative_intensity": 12, "raman_active": false, "kinetic_energy": "O 82%, B 16%", "motion": "bends B₂O₅ groups"}, {"frequency_cm-1": 647, "symmetry": "Bg", "relative_intensity": null, "raman_active": true, "kinetic_energy": "O 77%, B 18%", "motion": "bends B₂O₅ groups"}, {"frequency_cm-1": 654, "symmetry": "Au (∥ b)", "relative_intensity": 1, "raman_active": false, "kinetic_energy": "O 84%", "motion": "bends B₂O₅ groups"}, {"frequency_cm-1": 676, "symmetry": "Au (∥ b)", "relative_intensity": 0, "raman_active": false, "kinetic_energy": "O 80%, B 19%", "motion": "bends B₂O₅ groups"}, {"frequency_cm-1": 683, "symmetry": "Bg", "relative_intensity": null, "raman_active": true, "kinetic_energy": "O 67%, B 33%", "motion": "bends B₂O₅ groups"}, {"frequency_cm-1": 683, "symmetry": "Ag", "relative_intensity": null, "raman_active": true, "kinetic_energy": "O 64%, B 35%", "motion": "bends B₂O₅ groups"}, {"frequency_cm-1": 686, "symmetry": "Bu (⊥ b)", "relative_intensity": 2, "raman_active": false, "kinetic_energy": "O 78%, B 21%", "motion": "bends B₂O₅ groups"}, {"frequency_cm-1": 712, "symmetry": "Bu (⊥ b)", "relative_intensity": 21, "raman_active": false, "kinetic_energy": "B 76%, O 24%", "motion": "bends B₂O₅ groups"}, {"frequency_cm-1": 712, "symmetry": "Au (∥ b)", "relative_intensity": 0, "raman_active": false, "kinetic_energy": "B 76%, O 24%", "motion": "bends B₂O₅ groups"}, {"frequency_cm-1": 719, "symmetry": "Bg", "relative_intensity": null, "raman_active": true, "kinetic_energy": "B 59%, O 40%", "motion": "bends B₂O₅ groups"}, {"frequency_cm-1": 720, "symmetry": "Ag", "relative_intensity": null, "raman_active": true, "kinetic_energy": "B 57%, O 41%", "motion": "bends B₂O₅ groups"}, {"frequency_cm-1": 751, "symmetry": "Au (∥ b)", "relative_intensity": 0, "raman_active": false, "kinetic_energy": "B 73%, O 27%", "motion": "bends B₂O₅ groups"}, {"frequency_cm-1": 753, "symmetry": "Bu (⊥ b)", "relative_intensity": 0, "raman_active": false, "kinetic_energy": "B 71%, O 29%", "motion": "bends B₂O₅ groups"}, {"frequency_cm-1": 768, "symmetry": "Ag", "relative_intensity": null, "raman_active": true, "kinetic_energy": "B 74%, O 26%", "motion": "bends B₂O₅ groups"}, {"frequency_cm-1": 770, "symmetry": "Bg", "relative_intensity": null, "raman_active": true, "kinetic_energy": "B 73%, O 26%", "motion": "bends B₂O₅ groups"}, {"frequency_cm-1": 850, "symmetry": "Bu (⊥ b)", "relative_intensity": 0, "raman_active": false, "kinetic_energy": "O 84%, B 15%", "motion": "stretches B–O symmetrically"}, {"frequency_cm-1": 852, "symmetry": "Au (∥ b)", "relative_intensity": 0, "raman_active": false, "kinetic_energy": "O 84%", "motion": "stretches B–O symmetrically"}, {"frequency_cm-1": 853, "symmetry": "Ag", "relative_intensity": null, "raman_active": true, "kinetic_energy": "O 83%, B 17%", "motion": "stretches B–O symmetrically"}, {"frequency_cm-1": 855, "symmetry": "Bg", "relative_intensity": null, "raman_active": true, "kinetic_energy": "O 83%, B 16%", "motion": "stretches B–O symmetrically"}, {"frequency_cm-1": 1011, "symmetry": "Bu (⊥ b)", "relative_intensity": 0, "raman_active": false, "kinetic_energy": "O 99%", "motion": "stretches B–O"}, {"frequency_cm-1": 1015, "symmetry": "Au (∥ b)", "relative_intensity": 1, "raman_active": false, "kinetic_energy": "O 99%", "motion": "stretches B–O"}, {"frequency_cm-1": 1015, "symmetry": "Ag", "relative_intensity": null, "raman_active": true, "kinetic_energy": "O 99%", "motion": "stretches B–O"}, {"frequency_cm-1": 1017, "symmetry": "Bg", "relative_intensity": null, "raman_active": true, "kinetic_energy": "O 99%", "motion": "stretches B–O"}, {"frequency_cm-1": 1151, "symmetry": "Bu (⊥ b)", "relative_intensity": 100, "raman_active": false, "kinetic_energy": "B 63%, O 37%", "motion": "stretches B–O"}, {"frequency_cm-1": 1161, "symmetry": "Bg", "relative_intensity": null, "raman_active": true, "kinetic_energy": "B 62%, O 38%", "motion": "stretches B–O"}, {"frequency_cm-1": 1164, "symmetry": "Ag", "relative_intensity": null, "raman_active": true, "kinetic_energy": "B 62%, O 38%", "motion": "stretches B–O"}, {"frequency_cm-1": 1208, "symmetry": "Au (∥ b)", "relative_intensity": 50, "raman_active": false, "kinetic_energy": "B 67%, O 33%", "motion": "stretches B–O"}, {"frequency_cm-1": 1273, "symmetry": "Bu (⊥ b)", "relative_intensity": 32, "raman_active": false, "kinetic_energy": "B 71%, O 29%", "motion": "stretches B–O symmetrically"}, {"frequency_cm-1": 1278, "symmetry": "Bg", "relative_intensity": null, "raman_active": true, "kinetic_energy": "B 70%, O 30%", "motion": "stretches B–O symmetrically"}, {"frequency_cm-1": 1279, "symmetry": "Ag", "relative_intensity": null, "raman_active": true, "kinetic_energy": "B 69%, O 30%", "motion": "stretches B–O symmetrically"}, {"frequency_cm-1": 1302, "symmetry": "Au (∥ b)", "relative_intensity": 7, "raman_active": false, "kinetic_energy": "B 69%, O 31%", "motion": "stretches B–O"}, {"frequency_cm-1": 1346, "symmetry": "Au (∥ b)", "relative_intensity": 61, "raman_active": false, "kinetic_energy": "B 74%, O 26%", "motion": "stretches B–O antisymmetrically"}, {"frequency_cm-1": 1349, "symmetry": "Ag", "relative_intensity": null, "raman_active": true, "kinetic_energy": "B 74%, O 25%", "motion": "stretches B–O antisymmetrically"}, {"frequency_cm-1": 1361, "symmetry": "Bg", "relative_intensity": null, "raman_active": true, "kinetic_energy": "B 74%, O 26%", "motion": "stretches B–O antisymmetrically"}, {"frequency_cm-1": 1361, "symmetry": "Bu (⊥ b)", "relative_intensity": 4, "raman_active": false, "kinetic_energy": "B 72%, O 28%", "motion": "stretches B–O antisymmetrically"}, {"frequency_cm-1": 1385, "symmetry": "Bu (⊥ b)", "relative_intensity": 47, "raman_active": false, "kinetic_energy": "B 73%, O 26%", "motion": "stretches B–O antisymmetrically"}, {"frequency_cm-1": 1394, "symmetry": "Ag", "relative_intensity": null, "raman_active": true, "kinetic_energy": "B 72%, O 28%", "motion": "stretches B–O antisymmetrically"}, {"frequency_cm-1": 1424, "symmetry": "Au (∥ b)", "relative_intensity": 28, "raman_active": false, "kinetic_energy": "B 72%, O 28%", "motion": "stretches B–O antisymmetrically"}, {"frequency_cm-1": 1440, "symmetry": "Bg", "relative_intensity": null, "raman_active": true, "kinetic_energy": "B 69%, O 30%", "motion": "stretches B–O antisymmetrically"}]}, "structure": {"cell": {"a": 6.466, "b": 5.333, "c": 12.036, "beta": 102.59}, "sites": [["Sr", "4e", 0.1852, 0.1097, 0.1905], ["Mg", "4e", 0.347, 0.5857, 0.3945], ["B", "4e", 0.183, 0.0904, 0.4325], ["B", "4e", 0.3558, 0.6334, 0.1172], ["O", "4e", 0.1281, 0.1817, 0.8845], ["O", "4e", 0.1514, 0.6226, 0.8699], ["O", "4e", 0.2849, 0.082, 0.5493], ["O", "4e", 0.3774, 0.6036, 0.2303], ["O", "4e", 0.3978, 0.6493, 0.5666]], "relaxed_in": "r²SCAN", "starting_structure": "a calculated one from the Materials Project"}, "ground_state": {"method": "r²SCAN", "program": "dft", "energy_above_hull_meV_per_atom": 0, "magnetic_order": "none"}, "notes_on_the_results": {"notes": ["The Born charges, as means over directions and each element's atoms, are 2.48 for Sr, 2.11 for Mg, 2.04 for B and −1.73 for O. A line's dipole needn't follow from the mean Born charges, since their principal values run from 0.69 to 2.90 for B and from −2.83 to −0.80 for O."]}, "run_times": {"this_property": ["r²SCAN DFPT Γ-point phonons, permittivity and Born charges with their ground state (36 atoms, 24 k-points, further k-points of its own for the field's response): 1.8 min on 16 vCPUs (AMD EPYC)."]}}